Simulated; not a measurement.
{"formula": "SrCa2Te3", "space_group": "Immm", "property": "Seebeck coefficient against doping and temperature", "of": {"carriers": "holes"}, "method": {"name": "Boltzmann equation at a constant relaxation time, on HSE06's bands with spin–orbit coupling, as our own script fitted them to its levels and r²SCAN's", "program": "The DFT code and BoltzTraP2 26.3.1", "known_error": "In our only tests with gaps over 1 eV in r²SCAN, on three oxides and TiCoSb, whose gaps reach 2.2 eV, it fell short of all 14 measured coefficients, typically by a third."}, "notes": ["BoltzTraP2 interpolated the bands from 309 k-points that symmetry leaves distinct, and misses further points near the edges by about 1 meV.", "Each mass is that of one parabolic band with as many holes and the same conductivity or Seebeck coefficient.", "The values without an axis are for grains of all orientations side by side.", "While one sign of carrier conducts, the coefficient depends on how the relaxation time changes with energy, and not on its length. The second set of values has scattering in proportion to the density of states, which in doped crystals missed measurements by more, nearly always falling short, and sometimes had the wrong sign.", "The highest power factor is sought among the dopings of 10¹⁷ to 10²¹ per cm³ that give the coefficient the carriers' own sign, and leave the Fermi level within 0.5 eV of the gap.", "Doping only moves the Fermi level in the static crystal's bands, which is crude at 10²¹ per cm³. Phonon drag and polarons are left out, and whether the crystal can be so doped or so heated isn't calculated.", "The remaining notes are on the crystal's structure and ground state.", "The gap in r²SCAN+rVV10 is typically 20 to 30% too narrow, by our tests.", "With spin–orbit coupling a gap in r²SCAN+rVV10 is usually too narrow, so it needn't be nearer the real one than the gap without."], "structure": {"cell": {"a": 4.561, "b": 6.472, "c": 13.688}, "sites": [["Sr", "2a", 0, 0, 0], ["Ca", "4i", 0, 0, 0.3345], ["Te", "2d", 0.5, 0, 0.5], ["Te", "4j", 0.5, 0, 0.1738]], "relaxed_in": "r²SCAN+rVV10", "starting_structure": "a calculated one from the Alexandria database"}, "values": {"net_doping_per_cm3": [1e+18, 1e+19, 1e+20, 1e+21], "seebeck_coefficient_microvolt_per_K": {"300 K": [451, 259, 96, 25], "600 K": [543, 346, 161, 49], "900 K": [596, 399, 209, 73]}, "seebeck_coefficient_with_scattering_by_density_of_states_microvolt_per_K": {"300 K": [376, 198, 65, 5], "600 K": [484, 290, 115, 12], "900 K": [537, 340, 154, 22]}, "seebeck_coefficient_by_axis_microvolt_per_K": {"a": {"300 K": [454, 262, 96, 25], "600 K": [544, 347, 162, 49], "900 K": [597, 400, 210, 73]}, "b": {"300 K": [446, 256, 95, 24], "600 K": [541, 344, 161, 49], "900 K": [596, 398, 209, 73]}, "c": {"300 K": [452, 260, 96, 25], "600 K": [543, 346, 161, 50], "900 K": [597, 399, 209, 73]}}, "conductivity_over_relaxation_time_1e18_per_ohm_m_s": {"300 K": [0.056, 0.55, 5.4, 38], "600 K": [0.053, 0.53, 5.1, 38], "900 K": [0.05, 0.5, 4.8, 36]}, "conductivity_over_relaxation_time_by_axis_1e18_per_ohm_m_s": {"a": {"300 K": [0.054, 0.54, 5.4, 38], "600 K": [0.053, 0.53, 5.1, 37], "900 K": [0.05, 0.49, 4.8, 36]}, "b": {"300 K": [0.058, 0.57, 5.5, 38], "600 K": [0.054, 0.54, 5.2, 38], "900 K": [0.05, 0.5, 4.8, 36]}, "c": {"300 K": [0.055, 0.55, 5.4, 38], "600 K": [0.053, 0.53, 5.1, 38], "900 K": [0.05, 0.49, 4.8, 36]}}, "fermi_level_below_the_valence_band_top_eV": {"300 K": [-0.06, 0.0, 0.11, 0.43], "600 K": [-0.19, -0.07, 0.08, 0.42], "900 K": [-0.34, -0.16, 0.05, 0.4]}, "conductivity_mass_in_electron_masses": {"300 K": [0.5, 0.51, 0.52, 0.74], "600 K": [0.53, 0.53, 0.55, 0.75], "900 K": [0.57, 0.57, 0.59, 0.77]}, "seebeck_mass_in_electron_masses": {"300 K": [0.72, 0.73, 0.74, 0.82], "600 K": [0.73, 0.73, 0.73, 0.83], "900 K": [0.74, 0.74, 0.75, 0.84]}, "highest_power_factor_over_relaxation_time_1e10_W_per_m_K2_s": {"300 K": 5.3, "600 K": 14, "900 K": 23}, "doping_at_that_power_factor_per_cm3": {"300 K": 5e+19, "600 K": 1e+20, "900 K": 3e+20}, "seebeck_coefficient_at_that_power_factor_microvolt_per_K": {"300 K": 137, "600 K": 145, "900 K": 143}, "gap_of_these_bands_eV": 2.03}, "ground_state": {"method": "r²SCAN+rVV10", "program": "dft", "energy_above_hull_meV_per_atom": 11, "magnetic_order": "none"}, "notes_on_the_results": {"notes": ["The bands are r²SCAN's, corrected by a fit to HSE06's own levels at 43 k-points. Near the edges the fit misses a point that is left out of it by about 3 meV, on average.", "The bands have a gap of 2.03 eV, against a gap of 1.71 eV in r²SCAN with spin–orbit coupling.", "Within 0.3 eV of their top, the valence bands have maxima at Γ (one valley, shared by 2 bands)."]}, "run_times": {"this_property": ["r²SCAN single point, 2 runs (6 atoms): 6 s (48 k-points) and 11 s (192 k-points) on 4 vCPUs (AMD EPYC).", "r²SCAN single point with band energies, 3 runs (6 atoms, 48 k-points): from 11 s (bands at 18 k-points) to 15 s (bands at 38 k-points) on 4 vCPUs (AMD EPYC), summing to 39 s.", "r²SCAN+SOC single point with band energies, 4 runs (6 atoms, 48 k-points): from 15 s (bands at 128 k-points) to 29 s (bands at 90 k-points) on 16 vCPUs, summing to 87 s.", "r²SCAN+SOC single point with band energies (6 atoms, 48 k-points, bands at 11 k-points): 23 s on 4 vCPUs (Intel Xeon).", "Gaussian-process model of a hybrid's correction to the bands, 3 runs: 1 to 2 s each on 4 vCPUs (AMD EPYC), summing to 5 s.", "HSE06+SOC single point with band energies, 2 runs (6 atoms, 32 k-points, light settings): 44 s (bands at 14 k-points) and 63 s (bands at 18 k-points) on 16 vCPUs (AMD EPYC).", "BoltzTraP2, band interpolation and Boltzmann transport (6 atoms, 7 bands, 309 irreducible k-points): 5 s on 4 vCPUs (AMD EPYC).", "BoltzTraP2, band interpolation and search for valleys (6 atoms, 7 bands, 309 irreducible k-points): 4 s on 4 vCPUs (AMD EPYC).", "Together these used 58 vCPU-minutes."]}}